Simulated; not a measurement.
{"formula": "CaGdNi2Zn", "space_group": "Imm2", "property": "plasma frequency and Fermi velocity", "method": {"name": "r²SCAN", "program": "The DFT code and BoltzTraP2 26.3.1", "known_error": "In our tests on 28 metals, its plasma frequencies missed the measured ones by 13% in the median and were mostly too high, most of all in the magnets Fe and FeSn, at 1.7 and 2.6 times the measured."}, "notes": ["BoltzTraP2 interpolated the bands from 9825 irreducible k-points. The sums over the Fermi surface are at 300 K, without spin–orbit coupling. The plasma frequency is Drude's, unscreened. All electrons are taken to have one mean free path λ, which isn't calculated. Correlations that make electrons heavier are left out.", "These are the figures of the magnetic order that is given, and can change much with that order.", "The remaining notes are on the crystal's structure and ground state.", "r²SCAN can choose the wrong magnetic order in a metal."], "structure": {"cell": {"a": 4.114, "b": 5.377, "c": 8.425}, "sites": [["Ca", "2a", 0, 0, 0], ["Gd", "2a", 0, 0, 0.3982], ["Ni", "4d", 0, 0.2623, 0.7026], ["Zn", "2b", 0, 0.5, 0.1972]], "relaxed_in": "r²SCAN", "starting_structure": "a calculated one from the Open Quantum Materials Database"}, "values": {"plasma_frequency_eV": 2.54, "rms_fermi_velocity_1e5_m_per_s": 3.41, "resistivity_times_mean_free_path_1e-16_ohm_m2": 29.1, "lowest_plasma_frequency_eV": 1.64, "highest_plasma_frequency_eV": 3.65, "resistivity_times_mean_free_path_along_best_axis_1e-16_ohm_m2": 15.8, "resistivity_times_mean_free_path_along_worst_axis_1e-16_ohm_m2": 52.7}, "ground_state": {"method": "r²SCAN", "program": "dft", "energy_above_hull_meV_per_atom": 31, "magnetic_order": "antiferromagnetic"}, "notes_on_the_results": {"notes": ["The plasma frequency is 3.65 eV along a, 1.84 along c and 1.64 along b, with a root mean square of 2.54. On their own k-mesh, these sums have 0.40 states per eV and atom at the Fermi level.", "The resistivity times λ is 15.8 × 10⁻¹⁶ Ω m² along a, 48.6 along c and 52.7 along b, with a harmonic mean of 29.1."]}, "run_times": {"this_property": ["r²SCAN single point with band energies, 49 runs (20 atoms, 288 k-points, spin-polarised): from 3.8 min (bands at 234 k-points) to 13 min (bands at 378 k-points) on 16 vCPUs (Intel Xeon), summing to 5.8 h.", "BoltzTraP2, band interpolation and Boltzmann transport, 4 runs (20 atoms): from 4 s (18 bands, 65 irreducible k-points) to 10 s (20 bands, 1,214 irreducible k-points) on 4 vCPUs, summing to 24 s.", "BoltzTraP2, band interpolation and Boltzmann transport, 2 runs (20 atoms, 20 bands): 40 s (3,589 irreducible k-points) and 6.3 min (9,825 irreducible k-points) on 32 vCPUs (AMD EPYC).", "Together these used 97 vCPU-hours."]}}